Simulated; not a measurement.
{"formula": "Pt2Au13", "space_group": "P-1", "property": "electric field gradients and quadrupole couplings", "method": {"name": "r²SCAN", "program": "dft", "known_error": "In our tests on 74 crystals, 83 quadrupole couplings of various elements lay typically 10% from the measured ones, and within 25% four times in five, though small ones can be far off."}, "notes": ["Spin–orbit coupling is left out, which can move the gradients at and beside Pt and Au. In our tests it moved some heavy elements' by next to nothing, and Bi's in Bi₂Se₃ by over half."], "caution": "Some of these results are doubtful; see the notes after them.", "structure": {"cell": {"a": 4.995, "b": 7.121, "c": 7.649, "alpha": 107.45, "beta": 95.95, "gamma": 90.65}, "sites": [["Pt", "2i", 0.0661, 0.1306, 0.3993], ["Au", "1a", 0, 0, 0], ["Au", "2i", 0.1329, 0.2618, 0.7937], ["Au", "2i", 0.1985, 0.3951, 0.1994], ["Au", "2i", 0.2637, 0.5303, 0.5984], ["Au", "2i", 0.3325, 0.6633, 0.0018], ["Au", "2i", 0.3967, 0.8013, 0.4034], ["Au", "2i", 0.4663, 0.9311, 0.7988]], "relaxed_in": "r²SCAN", "starting_structure": "a calculated one from the Alexandria database"}, "values": {"sites": null}, "ground_state": {"method": "r²SCAN", "program": "dft", "energy_above_hull_meV_per_atom": 8, "magnetic_order": "none"}, "notes_on_the_results": {"notes": ["The gradients are for atoms at rest. Vzz is the tensor's principal value of largest size, in 10²¹ V/m², and η its asymmetry. C_Q is the size of eQVzz/h, for ¹⁹⁷Au, which has spin 3/2 and Q = +547 mb (Stone, IAEA, INDC(NDS)-0833, 2021). A site's number counts its element's sites in the structure's order. None is given as a value, since a gradient at Au didn't settle.", "At Au1, Vzz = −7.23 towards a neighbouring Pt and η = 0.31, so ¹⁹⁷Au has C_Q = 95.7 MHz and its NQR line at 48.6 MHz. A coarser mesh of k-points changes it by 6%.", "At Au2, Vzz = −3.88 at 26° to its shortest bond (to Pt) and η = 0.92, so ¹⁹⁷Au has C_Q = 51.3 MHz and its NQR line at 29.1 MHz. A coarser mesh of k-points changes it by 11%.", "At Au3, Vzz = −4.24 along its bonds to Au and Pt and η = 0.05, so ¹⁹⁷Au has C_Q = 56.0 MHz and its NQR line at 28.0 MHz. A coarser mesh of k-points changes it by 10%.", "At Au4, Vzz = −3.60 at 87° to its shortest bond (to Au) and η = 0.37, so ¹⁹⁷Au has C_Q = 47.6 MHz and its NQR line at 24.3 MHz. A coarser mesh of k-points changes it by 16%.", "The gradient at Au5 didn't settle, since its Vzz of about −1.27 changes by 0.44 on a coarser mesh of k-points.", "At Au6, Vzz = −5.47 at 36° to its shortest bond (to Pt) and η = 0.33, so ¹⁹⁷Au has C_Q = 72.3 MHz and its NQR line at 36.8 MHz. A coarser mesh of k-points changes it by 7%.", "At Au7, Vzz = −5.11 at 87° to its shortest bond (to Au) and η = 0.66, so ¹⁹⁷Au has C_Q = 67.6 MHz and its NQR line at 36.2 MHz. A coarser mesh of k-points changes it by 6%.", "By Löwdin's projections, Au1's d orbitals hold 9.75 electrons, and dxy + dx²−y² − (dxz + dyz)/2 − dz² is +0.01, with z along the axis of Vzz; Au6's d orbitals hold 9.75 electrons, and dxy + dx²−y² − (dxz + dyz)/2 − dz² is +0.01, with z along the axis of Vzz; Au7's d orbitals hold 9.76 electrons, and dxy + dx²−y² − (dxz + dyz)/2 − dz² is +0.01, with z along the axis of Vzz. These counts move charge from anions to cations, so they compare only between sites with like neighbours, and to about 0.03 electron. A positive imbalance makes Vzz more positive, but uneven p orbitals, which aren't counted, often outweigh it.", "Vzz at other sites: Pt +1.81 (with η = 0.99, so of unsure sign). Vzz at Pt is unsure, since it changes much with the k-points.", "At another element's site that isn't called unsure, a coarser mesh of k-points may change the gradient by up to a quarter, or by 0.04 × 10²¹ V/m² where it is small."]}, "run_times": {"this_property": ["r²SCAN single point with electric field gradients, 2 runs (15 atoms, 800 eV cutoff): 1.9 min (792 k-points) and 1.9 min (350 k-points) on 16 vCPUs.", "r²SCAN single point (15 atoms, 350 k-points): 76 s on 16 vCPUs (Intel Xeon).", "Together these used 81 vCPU-minutes."]}}